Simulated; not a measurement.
{"formula": "Ni2Cu", "space_group": "Cmcm", "property": "relaxed structure and formation energy", "method": {"name": "r²SCAN", "program": "dft", "known_error": "On magnetic metals in our tests, it missed measured formation enthalpies by 0.08 eV per atom and volumes by 2% on average. Its competing phases and elements may have used any of our builds. Put on one zero, their energies agreed within 0.13 meV per atom in nine of ten, but about one magnetic run in fifty ended in another state."}, "notes": ["A learned potential took the relaxation's first steps, and DFT finished it. No distortion of lower symmetry was looked for, except any that an order of spins or orbitals brings, so the crystal may be unstable against one.", "The hull is built from a list of measured and predicted phases of these elements, in the same method. Most of those were relaxed by a learned potential and then loosely by DFT, which in a few left the potential's cell as it was.", "In our tests the cohesive energies of 22 transition metals missed by 0.4 eV per atom on average, and a compound carries its elements' errors in proportion.", "The states at the Fermi level are averaged over about 0.1 eV.", "A label such as Ni1 counts that element's sites, in the structure's order.", "The formation energy is relative to ferromagnetic fcc Ni and fcc Cu.", "r²SCAN can give a metal moments that are too large, or that the real one lacks, and can choose the wrong order."], "caution": "Some of these results are doubtful; see the notes after them.", "values": {"formation_energy_eV_per_atom": 0.06, "energy_above_hull_meV_per_atom": 60, "cohesive_energy_eV_per_atom": 4.34, "band_gap_eV": 0.0, "states_at_fermi_level_per_eV_per_atom": 1.21, "unenhanced_sommerfeld_coefficient_mJ_per_K2_per_mol_of_atoms": 2.85, "density_g_per_cm3": 9.29, "volume_Å3_per_atom": 10.78, "magnetic_order": "ferromagnetic", "kind_of_order_is_decided_in_this_method": true, "net_moment_μB_per_formula_unit": 1.21, "dimensions_of_bonding": 3, "is_polar": false, "nearest_neighbours_Å": {"Ni–Ni": 2.45, "Ni–Cu": 2.47}, "neighbours": {"Ni1": "6 Ni (2 at 2.45, 2 at 2.48 and 2 at 2.51 Å) and 6 Cu (4 at 2.48 and 2 at 2.49 Å) [cuboctahedron]", "Ni2": "8 Ni (2 at 2.45, 2 at 2.48 and 4 at 2.49 Å) and 4 Cu (2 at 2.47 and 2 at 2.48 Å) [cuboctahedron]", "Cu": "10 Ni (2 at 2.47, 6 at 2.48 and 2 at 2.49 Å) and 2 Cu at 2.48 Å [cuboctahedron]"}, "lowest_mixture_of_other_formulas": [{"formula": "Ni", "share_of_atoms": 0.667}, {"formula": "Cu", "share_of_atoms": 0.333}], "energy_above_that_mixture_meV_per_atom": 60}, "structure": {"cell": {"a": 3.5, "b": 10.476, "c": 3.528}, "sites": [["Ni", "4c", 0, 0.0853, 0.25], ["Ni", "4c", 0, 0.7488, 0.25], ["Cu", "4c", 0, 0.4166, 0.25]], "relaxed_in": "r²SCAN", "before_relaxation": {"source": "a calculated one from the Alexandria database", "space_group": "Cmcm", "cell": {"a": 3.551, "b": 10.611, "c": 3.557}, "sites": [["Ni", "4c", 0, 0.0852, 0.25], ["Ni", "4c", 0, 0.7497, 0.25], ["Cu", "4c", 0, 0.4165, 0.25]]}}, "notes_on_the_results": {"notes": ["Another structure of this formula, one from Alexandria in space group P-3m1, lies 23 meV per atom below the crystal. That structure has a formation energy of 0.037 eV per atom and 10.8 Å³ per atom, and is listed with 3 atoms in its primitive cell. On its own mesh of k-points, that structure's gap is zero in r²SCAN."]}, "run_times": {"relaxation_and_ground_state": ["The learned potential PET-OMat, first guess at the structure, which DFT may not use (6 atoms): 7 s on 4 vCPUs (AMD EPYC).", "r²SCAN single point, 10 runs: from 11 s (6 atoms, 672 k-points, light settings) to 94 s (12 atoms, 336 k-points, spin-polarised, light settings) on 4 vCPUs (Intel Xeon), summing to 7.1 min.", "r²SCAN single point, 10 runs (12 atoms, spin-polarised): from 16 s to 68 s (both of those: 384 k-points, light settings) on 16 vCPUs (Intel Xeon), summing to 5.7 min.", "r²SCAN relaxation, 2 runs (spin-polarised, 5 steps): 13 s (12 atoms, 324 k-points) and 21 s (6 atoms, 576 k-points) on 16 vCPUs (Intel Xeon).", "r²SCAN single point, 3 runs (6 atoms, 672 k-points, spin-polarised, light settings): 95 s to 4.5 min each on 4 vCPUs (Intel Xeon), summing to 9.6 min.", "r²SCAN single point (12 atoms, 336 k-points, spin-polarised, light settings): 2.3 min on 16 vCPUs (Intel Xeon).", "r²SCAN single point with band energies (6 atoms, 1,344 k-points, bands at 532 k-points, spin-polarised): 20 s on 16 vCPUs (Intel Xeon).", "Together these used 3.5 vCPU-hours."]}}